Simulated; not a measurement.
{"material": "amorphous SiO₂/largely crystalline HfO₂ with an oxide layer of 50% La and 50% Nb, at 10.9×10¹⁴ cations/cm²", "family": "thinner and thicker dipole layers between amorphous silica and largely crystalline hafnia", "design": {"dopant": "La", "codopant": "Nb", "share": 50, "cations": 12}, "added_cations_1e14_per_cm2": {"La": 5.44, "Nb": 5.44}, "method": "Learned potentials made this structure. NEP89 quenched the two films, and PET-MAD relaxed them, and then, with every mass set to 25 u, melted the middle of the stack at 5000 K, held it at 3200 K for 4.5 ps, cooled it to 1400 K in 9 ps and then to 100 K, and relaxed it. r²SCAN at 500 eV (PAW, Γ point, dipole correction) then relaxed it for up to 12 steps, towards 0.12 eV/Å. Atoms tagged 0 stayed where the potentials put them, and those tagged 2 moved as one body. The undoped stacks' and crystalline oxides' values were calculated beforehand in the DFT code, with the same PAW files. A threshold shift is the vacuum step of a blank, which is the same stack with a layer of HfO₂, less this stack's. The blank's layer has as many cations as this one. What HSE06 adds to the blank is taken from a blank with eight. No cell was tested for whether bonds still join the silica to the hafnia.", "check_against_measurements": "At this dose the method failed its check. With La, Al and Y, mean shifts from the blank were 0.37 V off, where predicting no shift gives 0.29, though the three came out in the measured order. From the stack with no layer, which wasn't the check's zero, they were 0.20 V off. The measured values were interpolated or scaled from other doses, and the other elements and quantities are unchecked at this one. Measured with La alone, in other stacks: −55 mV for each 10¹⁴/cm² (Suarez-Segovia et al., IEEE Electron Device Letters), and −0.35 V from a cap of unknown dose (Sato et al., VLSI Symposium 2008). No measured shift was compared for Nb.", "limits": "There is no silicon channel, gate metal or fixed charge, and the layer was put at the interface by hand. The potentials have no explicit long-range electrostatics. PET-MAD's energies favour large dipoles more than r²SCAN's do, so it probably exaggerates differences between layers. The slab's free faces can set its gap. The melt's height is fixed by an assumed volume for each oxide, which the added thickness mostly repeats.", "note": "This is one small glass. Its step scatters from glass to glass by 0.6 to 1.2 V, depending on the layer, so only the mean of many is a prediction. A state's shares are as the DFT code divides it among the atoms, and another division would give other shares.", "zero_of_the_shifts": "The blank only adds HfO₂ to HfO₂, which should shift nothing, yet its vacuum step lies 0.41 ± 0.05 V from that of the stack with no layer, for an unknown cause. So the zero of these shifts is unsure by about that much, and those from the blank were mostly more negative than the measured ones.", "threshold_shift_of_all_cells_V": {"mean": -0.447, "standard_error": 0.075, "cells": 128, "mean_from_the_stack_with_no_layer": -0.037}, "r2SCAN": {"vacuum_step_hafnia_less_silica_eV": -1.528, "slab_gap_eV": 3.66, "highest_filled_state_shares": {"Si": 0.0, "O": 0.96, "Hf": 0.02, "La": 0.01, "Nb": 0.01}, "lowest_empty_state_shares": {"Si": 0.01, "O": 0.32, "Hf": 0.01, "La": 0.02, "Nb": 0.64}, "threshold_shift_V": -0.159, "largest_force_left_eV_per_angstrom": 0.072, "dopants": {"La": {"effective_coordination_number": 5.64, "oxygen_bond_angstrom": 2.443, "share_of_its_oxygens_on_Si": 0.2, "share_of_its_oxygens_on_Hf": 0.53}, "Nb": {"effective_coordination_number": 4.65, "oxygen_bond_angstrom": 1.928, "share_of_its_oxygens_on_Si": 0.31, "share_of_its_oxygens_on_Hf": 0.45}}, "Si_O_Si_bridges": 42, "oxygens_on_one_Si": 12, "O_O_bonds": 0}, "structure_from_the_learned_potentials": {"cell_angstrom": [10.5, 10.5, 31.0], "elements": "Si O Si O O O O O O Si O O O O Si Si O Si O Si O O O O Si O Si Si O O Si O O Si Si Si O O O Si O Si O O O Si Si Si Si O O O O O O O O O O O Si Si O O Si O O Si O O O O Hf O O O O O O O O O O O Hf Hf Hf O Hf O O O O O Hf Hf O O Hf O Hf O O O Hf O O O O Hf Hf O O Hf O O O O Hf Hf O O Hf Hf O O Hf O O Hf O O O Hf Hf O O O Hf O Hf O Hf O O O O La La O Nb La O O O Nb La O O O Nb O O O Nb O O O La O Nb O O O O Nb O O O La", "tags": "111010101100101011100001100001100000100110101101111001101110001000011100111121222112111212221112212122221211222122212111211211122111122112212222111111111111111111111111111111111111", "positions_angstrom": [[6.671, 9.075, 10.818], [10.109, 1.411, 10.169], [2.594, 8.365, 11.683], [9.895, 1.526, 6.107], [5.746, 6.932, 17.14], [2.95, 8.216, 5.385], [1.882, 9.589, 12.461], [3.954, 6.67, 8.81], [8.195, 1.34, 11.901], [0.193, 0.318, 16.275], [7.539, 0.433, 5.339], [5.524, 9.154, 5.31], [1.53, 7.094, 11.562], [8.316, 4.594, 7.751], [7.696, 1.357, 13.428], [4.426, 3.384, 8.633], [4.222, 10.412, 14.181], [7.284, 4.344, 8.978], [2.011, 2.283, 10.422], [0.412, 2.685, 6.65], [1.203, 8.597, 7.296], [1.874, 0.763, 8.275], [1.94, 2.366, 6.234], [7.238, 5.634, 9.983], [8.071, 6.328, 11.186], [10.326, 4.081, 6.085], [7.068, 9.426, 5.78], [8.041, 10.284, 8.38], [0.317, 2.795, 8.279], [5.664, 8.372, 9.786], [3.356, 2.607, 11.281], [9.375, 7.399, 7.331], [2.1, 6.208, 6.879], [9.219, 7.242, 5.713], [4.06, 9.236, 6.04], [2.875, 1.327, 7.085], [1.134, 0.123, 17.594], [3.12, 4.274, 8.305], [8.546, 5.795, 5.388], [8.97, 2.343, 10.887], [7.628, 7.878, 11.375], [1.636, 7.568, 6.107], [6.444, 9.743, 16.379], [5.764, 4.244, 8.28], [7.912, 3.122, 9.901], [4.984, 0.468, 12.855], [8.265, 1.59, 6.216], [4.249, 8.234, 9.069], [0.515, 6.774, 10.343], [4.508, 3.044, 10.203], [7.587, 10.083, 9.908], [0.289, 7.352, 5.18], [3.415, 0.221, 6.041], [9.661, 6.124, 10.88], [3.156, 8.733, 10.194], [9.588, 9.929, 8.044], [5.199, 5.913, 14.415], [5.848, 9.86, 11.979], [4.271, 9.878, 18.178], [7.849, 1.303, 7.794], [10.303, 8.498, 8.094], [2.657, 5.803, 8.354], [1.365, 5.861, 9.334], [7.112, 9.356, 7.412], [8.732, 4.411, 6.207], [4.313, 8.902, 7.591], [8.168, 8.371, 5.179], [0.982, 1.745, 9.315], [8.089, 10.479, 14.185], [0.066, 8.151, 9.634], [4.19, 2.051, 7.73], [7.878, 3.098, 5.714], [4.264, 9.946, 20.253], [7.758, 0.841, 18.445], [9.515, 6.219, 20.183], [6.054, 6.109, 20.113], [0.774, 4.256, 25.82], [7.708, 0.685, 22.035], [4.275, 4.256, 25.82], [0.774, 9.505, 25.821], [9.526, 1.847, 23.811], [7.856, 8.496, 21.722], [1.115, 7.471, 17.799], [7.775, 9.504, 25.82], [4.562, 0.168, 16.393], [7.259, 7.124, 18.517], [6.082, 7.473, 21.682], [4.276, 9.504, 25.82], [2.569, 7.309, 21.616], [6.026, 9.822, 24.001], [6.023, 1.849, 23.811], [9.526, 9.821, 24.0], [0.719, 8.375, 21.531], [7.919, 5.192, 18.471], [0.719, 4.961, 20.132], [2.524, 8.354, 25.391], [4.272, 7.064, 25.758], [9.669, 3.509, 20.416], [9.526, 3.105, 25.393], [6.173, 3.544, 20.135], [4.276, 5.69, 24.29], [7.777, 4.255, 25.821], [7.778, 7.063, 25.761], [4.276, 1.815, 25.767], [9.502, 7.382, 21.807], [2.525, 4.574, 24.002], [8.239, 5.052, 15.269], [4.26, 0.678, 22.145], [9.526, 4.569, 23.998], [6.026, 3.104, 25.394], [9.526, 8.354, 25.392], [7.773, 3.172, 21.998], [0.775, 7.063, 25.765], [4.277, 0.442, 24.295], [2.519, 7.1, 23.807], [4.313, 5.95, 22.101], [0.776, 1.814, 25.766], [3.896, 3.917, 18.498], [4.43, 4.686, 20.412], [9.408, 1.86, 21.69], [2.527, 1.852, 23.812], [4.232, 3.209, 21.732], [7.886, 4.643, 20.524], [2.525, 3.106, 25.395], [0.761, 1.096, 22.199], [0.839, 5.863, 22.116], [2.58, 1.873, 21.692], [6.026, 4.572, 24.002], [6.026, 7.098, 23.809], [6.036, 2.09, 21.686], [0.645, 4.56, 18.16], [1.817, 3.308, 20.501], [3.287, 1.795, 16.681], [7.776, 0.44, 24.293], [0.775, 5.691, 24.291], [2.673, 0.767, 20.022], [7.757, 5.93, 22.146], [7.775, 1.813, 25.763], [0.777, 0.442, 24.294], [5.921, 0.701, 20.214], [7.778, 5.689, 24.291], [9.528, 7.097, 23.809], [6.025, 8.355, 25.39], [2.526, 9.826, 24.003], [6.088, 1.525, 13.425], [3.916, 1.219, 11.917], [1.156, 10.477, 14.989], [0.511, 9.221, 19.275], [3.402, 7.56, 17.803], [9.608, 3.436, 11.939], [7.877, 9.1, 15.519], [7.857, 2.79, 16.917], [8.317, 2.629, 14.26], [6.053, 4.374, 16.486], [6.104, 8.645, 19.806], [2.328, 9.107, 14.343], [1.599, 2.327, 18.238], [7.218, 7.715, 14.46], [7.937, 5.539, 12.608], [9.582, 9.624, 16.303], [7.683, 10.247, 19.871], [0.192, 4.951, 14.185], [9.508, 0.401, 20.282], [3.097, 3.772, 12.34], [9.098, 4.347, 13.562], [2.782, 8.486, 19.884], [8.26, 7.381, 16.731], [5.756, 1.89, 16.502], [10.371, 6.145, 16.53], [10.114, 1.821, 16.482], [4.407, 3.45, 16.749], [3.524, 7.811, 12.902], [3.448, 8.917, 15.918], [1.476, 7.535, 14.751], [2.657, 5.897, 20.078], [6.558, 6.142, 15.517], [8.553, 8.675, 19.081], [3.251, 4.478, 15.767], [4.334, 8.507, 21.817], [2.836, 5.563, 13.632]]}, "structure_after_r2SCAN": {"cell_angstrom": [10.5, 10.5, 31.0], "elements": "Si O Si O O O O O O Si O O O O Si Si O Si O Si O O O O Si O Si Si O O Si O O Si Si Si O O O Si O Si O O O Si Si Si Si O O O O O O O O O O O Si Si O O Si O O Si O O O O Hf O O O O O O O O O O O Hf Hf Hf O Hf O O O O O Hf Hf O O Hf O Hf O O O Hf O O O O Hf Hf O O Hf O O O O Hf Hf O O Hf Hf O O Hf O O Hf O O O Hf Hf O O O Hf O Hf O Hf O O O O La La O Nb La O O O Nb La O O O Nb O O O Nb O O O La O Nb O O O O Nb O O O La", "tags": "111010101100101011100001100001100000100110101101111001101110001000011100111121222112111212221112212122221211222122212111211211122111122112212222111111111111111111111111111111111111", "positions_angstrom": [[6.698, 9.043, 10.803], [10.115, 1.362, 10.134], [2.596, 8.399, 11.619], [9.895, 1.526, 6.107], [5.856, 6.88, 17.001], [2.95, 8.216, 5.385], [1.865, 9.605, 12.383], [3.954, 6.67, 8.81], [8.175, 1.346, 11.824], [0.257, 0.33, 16.139], [7.539, 0.433, 5.339], [5.524, 9.154, 5.31], [1.57, 7.094, 11.523], [8.316, 4.594, 7.751], [7.733, 1.36, 13.362], [4.426, 3.384, 8.633], [4.234, 10.414, 14.1], [7.283, 4.332, 8.966], [2.021, 2.278, 10.41], [0.412, 2.685, 6.65], [1.203, 8.597, 7.296], [1.874, 0.763, 8.275], [1.94, 2.366, 6.234], [7.25, 5.618, 9.969], [8.09, 6.297, 11.169], [10.326, 4.081, 6.085], [7.068, 9.426, 5.78], [8.041, 10.284, 8.38], [0.317, 2.795, 8.279], [5.672, 8.354, 9.782], [3.38, 2.571, 11.258], [9.375, 7.399, 7.331], [2.1, 6.208, 6.879], [9.219, 7.242, 5.713], [4.06, 9.236, 6.04], [2.875, 1.327, 7.085], [1.247, 0.154, 17.424], [3.12, 4.274, 8.305], [8.546, 5.795, 5.388], [8.982, 2.322, 10.821], [7.654, 7.846, 11.349], [1.636, 7.568, 6.107], [6.485, 9.688, 16.197], [5.764, 4.244, 8.28], [7.911, 3.099, 9.857], [5.03, 0.457, 12.796], [8.265, 1.59, 6.216], [4.262, 8.232, 9.056], [0.525, 6.769, 10.33], [4.527, 3.043, 10.194], [7.602, 10.061, 9.902], [0.289, 7.352, 5.18], [3.415, 0.221, 6.041], [9.684, 6.106, 10.88], [3.152, 8.765, 10.135], [9.588, 9.929, 8.044], [5.315, 5.956, 14.25], [5.898, 9.831, 11.969], [4.365, 9.886, 18.034], [7.849, 1.303, 7.794], [10.303, 8.498, 8.094], [2.657, 5.803, 8.354], [1.357, 5.847, 9.319], [7.112, 9.356, 7.412], [8.732, 4.411, 6.207], [4.313, 8.902, 7.591], [8.168, 8.371, 5.179], [0.988, 1.74, 9.308], [8.192, 10.499, 14.103], [0.071, 8.149, 9.632], [4.19, 2.051, 7.73], [7.878, 3.098, 5.714], [4.338, 9.941, 20.088], [7.842, 0.743, 18.257], [9.555, 6.168, 20.001], [6.133, 6.074, 19.944], [0.858, 4.249, 25.632], [7.803, 0.662, 21.849], [4.36, 4.25, 25.632], [0.859, 9.498, 25.632], [9.611, 1.84, 23.623], [7.913, 8.48, 21.602], [1.208, 7.434, 17.684], [7.86, 9.497, 25.632], [4.646, 0.179, 16.264], [7.376, 7.065, 18.377], [6.148, 7.455, 21.507], [4.361, 9.498, 25.632], [2.643, 7.296, 21.432], [6.11, 9.815, 23.812], [6.108, 1.842, 23.623], [9.611, 9.815, 23.812], [0.784, 8.346, 21.338], [7.972, 5.091, 18.291], [0.795, 4.964, 19.935], [2.609, 8.348, 25.203], [4.356, 7.058, 25.57], [9.773, 3.491, 20.253], [9.611, 3.098, 25.205], [6.249, 3.513, 19.981], [4.36, 5.683, 24.102], [7.862, 4.249, 25.633], [7.862, 7.056, 25.573], [4.361, 1.808, 25.579], [9.558, 7.369, 21.612], [2.609, 4.567, 23.814], [8.39, 5.048, 15.172], [4.338, 0.669, 21.962], [9.611, 4.562, 23.81], [6.11, 3.098, 25.206], [9.611, 8.347, 25.204], [7.863, 3.138, 21.821], [0.86, 7.056, 25.576], [4.361, 0.436, 24.107], [2.604, 7.094, 23.619], [4.395, 5.938, 21.926], [0.861, 1.807, 25.578], [4.015, 3.895, 18.334], [4.51, 4.662, 20.251], [9.506, 1.842, 21.507], [2.612, 1.845, 23.624], [4.316, 3.195, 21.571], [7.974, 4.601, 20.367], [2.61, 3.1, 25.207], [0.852, 1.083, 22.016], [0.916, 5.852, 21.925], [2.661, 1.873, 21.502], [6.111, 4.566, 23.814], [6.111, 7.091, 23.62], [6.113, 2.07, 21.506], [0.711, 4.546, 17.978], [1.918, 3.327, 20.322], [3.366, 1.828, 16.452], [7.861, 0.433, 24.105], [0.859, 5.685, 24.103], [2.759, 0.774, 19.839], [7.84, 5.908, 21.971], [7.86, 1.806, 25.574], [0.861, 0.435, 24.106], [6.011, 0.668, 20.054], [7.862, 5.682, 24.103], [9.613, 7.091, 23.621], [6.11, 8.348, 25.202], [2.611, 9.819, 23.815], [6.12, 1.512, 13.401], [3.969, 1.171, 11.83], [1.179, 10.479, 14.835], [0.602, 9.23, 19.082], [3.504, 7.523, 17.666], [9.661, 3.412, 11.84], [7.977, 9.097, 15.403], [7.955, 2.826, 16.824], [8.372, 2.64, 14.164], [6.147, 4.344, 16.213], [6.199, 8.613, 19.634], [2.377, 9.107, 14.258], [1.705, 2.352, 18.05], [7.396, 7.698, 14.33], [7.949, 5.484, 12.573], [9.661, 9.627, 16.247], [7.769, 10.216, 19.722], [0.313, 4.921, 14.044], [9.601, 0.414, 20.09], [3.145, 3.711, 12.341], [9.197, 4.323, 13.468], [2.868, 8.48, 19.725], [8.354, 7.369, 16.619], [5.845, 1.878, 16.443], [10.49, 6.157, 16.331], [10.184, 1.834, 16.349], [4.498, 3.447, 16.581], [3.567, 7.873, 12.817], [3.487, 8.922, 15.828], [1.543, 7.511, 14.666], [2.751, 5.888, 19.894], [6.672, 6.128, 15.364], [8.675, 8.61, 19.014], [3.346, 4.559, 15.662], [4.414, 8.495, 21.654], [2.936, 5.576, 13.527]]}, "run_times": ["melt and quench of 2 cells with the learned potential PET-MAD, 64 runs (180 atoms): 2,250 to 5,180 s each on 4 vCPUs (AMD EPYC, Intel Xeon).", "r²SCAN relaxation, 128 runs (180 atoms): 137 to 967 s each on 16 vCPUs (AMD EPYC, Intel Xeon).", "HSE06 single point, 4 runs (180 atoms): 591 to 1,078 s each on 16 vCPUs (AMD EPYC, Intel Xeon)."]}